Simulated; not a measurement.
{"formula": "YPaN2Te", "space_group": "I4mm", "property": "refractive index and optical absorption", "method": {"name": "r²SCAN with spin–orbit coupling, by independent particles, with the shift that would give HSE06's gap without the coupling, and without excitons, local fields or phonons", "program": "dft", "known_error": "In our tests it missed 15 measured gaps of compounds of Tl, Pb or Bi by 0.4 eV on average, mostly too low, and eight refractive indices were 4% too high."}, "notes": ["Each transition is smeared by 0.1 eV, which limits how well an onset is placed.", "r²SCAN misplaces the f levels of Pa, so the transitions from or to them are unreliable.", "The remaining notes are on the crystal's structure and ground state.", "Few compounds of Pa have been made, so a missing competing phase is likelier than usual.", "The gap in r²SCAN is typically 20 to 30% too narrow, by our tests.", "With spin–orbit coupling a gap in r²SCAN is usually too narrow, so it needn't be nearer the real one than the gap without."], "caution": "Some of these results are doubtful; see the notes after them.", "structure": {"cell": {"a": 3.975, "c": 12.541}, "sites": [["Y", "2a", 0, 0, 0], ["Pa", "2a", 0, 0, 0.3318], ["N", "4b", 0, 0.5, 0.4058], ["Te", "2a", 0, 0, 0.6624]], "relaxed_in": "r²SCAN", "starting_structure": "a calculated one from the Alexandria database"}, "values": {"refractive_index_at_long_wavelengths": 3.04, "electronic_permittivity": 9.21, "refractive_index_at_589_nm": 3.66, "refractive_index_at_589_nm_by_polarisation": {"across c": 3.81, "along c": 3.33}, "birefringence_at_long_wavelengths": 0.265, "birefringence_at_589_nm": 0.479, "abbe_number": null, "onset_of_direct_absorption_at_1_per_μm_eV": 1.94, "onset_above_band_gap_eV": 0.35, "onset_of_direct_absorption_at_10_per_μm_eV": 2.3, "direct_absorption_at_589_nm_per_μm": 6.1, "efficiency_of_an_ideal_solar_cell_0.5_μm_thick_by_direct_absorption_percent": 18.5}, "ground_state": {"method": "r²SCAN", "program": "dft", "energy_above_hull_meV_per_atom": 0, "magnetic_order": "none"}, "notes_on_the_results": {"notes": ["Every transition is moved up by 0.61 eV, which without the coupling would make the least direct gap 2.19 eV, as in HSE06. The coupling narrows r²SCAN's least direct gap by 0.26 eV, to 1.31 eV, which the shift makes 1.93 eV. It narrows r²SCAN's band gap by 0.32 eV, and the same change turns the 1.91 eV in HSE06 into 1.58 eV.", "Some polarisation reaches 1 per μm at 1.93 eV, and at 2.01 eV all of them do, a spread of 0.09 eV. By axis, it is first reached at 1.93 eV across c and 2.01 eV along c.", "Up to 9 eV, the mean ε₂, smoothed by 0.1 eV, has a peak of 11 at 4.2 eV.", "Light of 589 nm lies above the direct gap, so the index there is the real part of a complex one, which we haven't tested and which can change fast with the wavelength. The mean index rises by 0.0924 from 656 to 486 nm, for an Abbe number of 28.8, which doesn't count, since the crystal absorbs at or near those wavelengths.", "Sunlight (AM1.5G) offers 26.0 mA/cm² above the band gap of 1.58 eV, of which a film 500 nm thick on a mirror, with no reflection at its front, absorbs 15.8 by direct transitions. With only the radiative loss of a perfect absorber with that gap, a film's efficiency would be 18.5%. With so indirect a gap a real film also absorbs with a phonon's help, as silicon does, and could be far more efficient.", "Without the coupling, by the same functional and shift, absorption would reach 1 per μm at 2.19 eV, which is 0.28 eV above its band gap of 1.91 eV; the spread between polarisations would be 0.28 eV; the index at 589 nm would be 3.53; a film's efficiency would be 15.6%."]}, "run_times": {"this_property": ["r²SCAN single point (5 atoms, 100 k-points): 9 s on 4 vCPUs (Intel Xeon).", "HSE06 single point with band energies (5 atoms, 147 k-points, bands at 7 k-points): 44 s on 16 vCPUs (AMD EPYC).", "r²SCAN+SOC single point with band energies (5 atoms, 100 k-points, with a search for the band edges over many further k-points): 12 s on 16 vCPUs (Intel Xeon).", "r²SCAN+SOC single point with independent-particle optics (5 atoms, 147 k-points, 31,752-point k-mesh for the optics, 74 empty bands): 8.9 min on 32 vCPUs (AMD EPYC).", "r²SCAN single point with independent-particle optics (5 atoms, 147 k-points, 31,752-point k-mesh for the optics, 62 bands): 1.9 min on 16 vCPUs (Intel Xeon).", "r²SCAN single point with independent-particle optics (5 atoms, 147 k-points, 62 bands, k·p interpolation between the k-points): 30 s on 4 vCPUs (Intel Xeon).", "Together these used 5.5 vCPU-hours."]}}